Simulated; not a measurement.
{"formula": "DyFeGe2", "space_group": "P2_1/m", "property": "altermagnetism and spin splitting", "method": {"name": "r²SCAN", "program": "our DFT code", "known_error": "Its classing of a given order agreed with a second analysis for all 137 antiferromagnets in our tests, so it is as sure as the calculated order and structure."}, "notes": ["These values belong to the calculated collinear order, which may well not be the real one, and another order would have others.", "The class leaves out the moments of the 4f electrons that are held in the core, and so holds only while those have no order of their own.", "The remaining notes are on the crystal's structure and ground state.", "Dy is calculated as trivalent, with its 4f electrons held in the core, so their moment and levels are left out. Its PAW file is pslibrary's, regenerated with an added f projector that was set by agreement with VASP.", "r²SCAN puts the magnetic metals Cr, Fe and Co too low in energy beside many of their compounds, so one that has been made can seem unstable, most of all where that element is among its competing phases.", "r²SCAN can give a metal moments that are too large, or that the real one lacks, and can choose the wrong order."], "caution": "The crystal's structure or ground state is in some doubt; see the notes after the results.", "values": {"is_altermagnet_without_4f_moments": false, "largest_spin_moment_within_a_sphere_without_4f_moments_μB": 1.75}, "structure": {"cell": {"a": 4.31, "b": 4.183, "c": 8.274, "beta": 103.54}, "sites": [["Dy", "2e", 0.14, 0.25, 0.2156], ["Fe", "2e", 0.3706, 0.25, 0.6231], ["Ge", "2e", 0.4193, 0.25, 0.9057], ["Ge", "2e", 0.8002, 0.25, 0.4996]], "relaxed_in": "r²SCAN", "starting_structure": "a calculated one from the Materials Project"}, "ground_state": {"method": "r²SCAN", "program": "our DFT code", "energy_above_hull_meV_per_atom": 83, "magnetic_order_without_4f_moments": "antiferromagnetic"}, "notes_on_the_results": {"notes": ["In the calculated order, spins are parallel out to 3.29 Å, and opposed in all of the Fe–Fe pairs at 3.96 Å and in none at 4.18 Å. The real crystal's pattern can be another.", "It isn't an altermagnet, since a translation takes one spin's atoms to the other's, which makes the two spins' bands the same at every k-point. None of the orders that were searched is one.", "The remaining notes are on the crystal's structure and ground state.", "The crystal's relaxation began in space group Cmcm with 8 atoms in the primitive cell, and didn't keep that symmetry.", "Against the structure on which the magnetic orders were first compared, the lowest one's relaxation strains the crystal by up to 3.1% and shifts atoms by up to 0.25 Å."]}}